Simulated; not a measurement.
{"formula": "Ag2GeP2", "space_group": "I-42d", "property": "Seebeck coefficient against doping and temperature", "of": {"carriers": "holes"}, "method": {"name": "Boltzmann equation at a constant relaxation time, on r²SCAN's bands with spin–orbit coupling", "program": "The DFT code and BoltzTraP2 26.3.1", "known_error": "In our tests on six undoped semimetals at 300 K, it had the wrong sign in four, and missed the measured coefficients by 9 to 177 μV/K. In later tests with the DFT code on ScAs and WSi₂, whose bands overlap by over 1 eV, it had the right signs, and missed their small coefficients by up to 7 μV/K. In our tests on 18 doped crystals with gaps under 1 eV in r²SCAN, it missed 76 measured coefficients by 24 μV/K in the median, and nine in ten by under 100."}, "notes": ["BoltzTraP2 interpolated the bands from 143 k-points that symmetry leaves distinct, and misses further points near the edges by about 1 meV.", "Each mass is that of one parabolic band with as many holes and the same conductivity or Seebeck coefficient. Those are of the holes alone, and count the undoped crystal's own among them.", "The values without an axis are for grains of all orientations side by side.", "While one sign of carrier conducts, the coefficient depends on how the relaxation time changes with energy, and not on its length. The second set of values has scattering in proportion to the density of states, which in doped crystals missed measurements by more, nearly always falling short, and sometimes had the wrong sign. Among undoped semimetals it had the measured sign in CoSi, NbP, NbAs, TaAs and ScAs, but on r²SCAN's bands not in Fe₂VAl.", "Doping only moves the Fermi level in the static crystal's bands, which is crude at 10²¹ per cm³. Phonon drag and polarons are left out, and whether the crystal can be so doped or so heated isn't calculated."], "caution": "Some of these results are doubtful; see the notes after them.", "values": {"net_doping_per_cm3": [1e+18, 1e+19, 1e+20, 1e+21], "seebeck_coefficient_microvolt_per_K": {"300 K": [6, 60, 35, null], "600 K": [-3, 37, 69, null], "900 K": [-12, 16, 92, null]}, "seebeck_coefficient_with_scattering_by_density_of_states_microvolt_per_K": {"300 K": [29, 48, 7, null], "600 K": [5, 23, 17, null], "900 K": [-11, 0, 23, null]}, "seebeck_coefficient_by_axis_microvolt_per_K": {"a": {"300 K": [-77, 10, 43, null], "600 K": [-82, -36, 82, null], "900 K": [-81, -53, 100, null]}, "c": {"300 K": [114, 95, 28, null], "600 K": [120, 119, 57, null], "900 K": [115, 120, 85, null]}}, "conductivity_over_relaxation_time_1e18_per_ohm_m_s": {"300 K": [1.6, 2.0, 9.4, null], "600 K": [2.9, 3.1, 9.1, null], "900 K": [4.5, 4.5, 8.9, null]}, "conductivity_over_relaxation_time_by_axis_1e18_per_ohm_m_s": {"a": {"300 K": [1.4, 1.2, 6.4, null], "600 K": [2.7, 2.4, 6.4, null], "900 K": [4.3, 4.0, 6.5, null]}, "c": {"300 K": [2.1, 3.5, 15, null], "600 K": [3.4, 4.3, 15, null], "900 K": [4.7, 5.4, 14, null]}}, "undoped_seebeck_coefficient_microvolt_per_K": {"300 K": -2, "600 K": -8, "900 K": -15}, "undoped_seebeck_coefficient_with_scattering_by_density_of_states_microvolt_per_K": {"300 K": 24, "600 K": 2, "900 K": -12}, "undoped_seebeck_coefficient_by_axis_microvolt_per_K": {"a": {"300 K": -84, "600 K": -86, "900 K": -83}, "c": {"300 K": 114, "600 K": 120, "900 K": 114}}, "undoped_conductivity_over_relaxation_time_1e18_per_ohm_m_s": {"300 K": 1.6, "600 K": 2.9, "900 K": 4.5}, "undoped_conductivity_over_relaxation_time_by_axis_1e18_per_ohm_m_s": {"a": {"300 K": 1.4, "600 K": 2.7, "900 K": 4.4}, "c": {"300 K": 2.0, "600 K": 3.3, "900 K": 4.6}}, "undoped_carriers_of_each_sign_per_cm3": {"300 K": 5.6e+18, "600 K": 1.2e+19, "900 K": 2e+19}, "fermi_level_below_the_valence_band_top_eV": {"300 K": [0.03, 0.06, 0.27, null], "600 K": [0.03, 0.06, 0.26, null], "900 K": [0.03, 0.06, 0.24, null]}, "conductivity_mass_in_electron_masses": {"300 K": [0.18, 0.19, 0.3, null], "600 K": [0.22, 0.22, 0.31, null], "900 K": [0.26, 0.26, 0.33, null]}, "seebeck_mass_in_electron_masses": {"300 K": [0.21, 0.21, 0.25, null], "600 K": [0.22, 0.22, 0.26, null], "900 K": [0.24, 0.24, 0.28, null]}, "highest_power_factor_over_relaxation_time_1e10_W_per_m_K2_s": {"300 K": 1.4, "600 K": 4.3, "900 K": 10}, "doping_at_that_power_factor_per_cm3": {"300 K": 3e+19, "600 K": 1e+20, "900 K": 5e+20}, "seebeck_coefficient_at_that_power_factor_microvolt_per_K": {"300 K": 62, "600 K": 70, "900 K": 63}, "overlap_of_these_bands_eV": 0.04}, "structure": {"cell": {"a": 6.686, "c": 8.605}, "sites": [["Ag", "8d", 0.4436, 0.25, 0.125], ["Ge", "4a", 0, 0, 0], ["P", "8d", 0.819, 0.25, 0.125]], "relaxed_in": "r²SCAN", "starting_structure": "a guess, made by putting other elements into another crystal's structure, and relaxing or resizing it with learned potentials"}, "ground_state": {"method": "r²SCAN", "program": "dft", "energy_above_hull_meV_per_atom": 36, "magnetic_order": "none"}, "notes_on_the_results": {"notes": ["The undoped crystal's own electrons and holes change the coefficient by 10 μV/K or more up to 10¹⁹ per cm³ at 300 K, up to 10¹⁹ at 600 K and up to 10²⁰ at 900 K, and the second set's often at heavier doping and lower temperature too. Those values, of which some even have their sign reversed, hang on the overlap, and on giving electrons and holes the same relaxation time. r²SCAN can close a real gap. HSE06 gives these bands a gap of 0.19 eV.", "The bands have an overlap of 0.04 eV, against a gap or overlap of under 0.05 eV without spin–orbit coupling. A narrow gap or an overlap can change much with the method, and these results with it.", "Within 0.3 eV of their top, the valence bands have maxima at a point near k = (0.04, 0.04, 0) (one valley). Here k is in the reciprocal axes of the conventional cell. Valleys with a barrier of under 15 meV between them count as one.", "If the real crystal has a gap, even HSE06 may leave it too narrow or closed, since the structure was relaxed without one, which can move the bonds that set it.", "The undoped values hang on the overlap, and the coefficient above all on the assumption that electrons and holes have the same relaxation time. At 300 and 600 K the two sets disagree even in its sign, so the bands alone don't settle it.", "A null Seebeck coefficient at one doping is where the Fermi level would lie over 0.5 eV beyond the overlap, which wasn't calculated.", "The highest power factor is sought among the dopings of 10¹⁷ to 10²¹ per cm³ that give the coefficient the carriers' own sign, and leave the Fermi level within 0.5 eV of the overlap. At 900 K it is still rising at one of those limits. At 300, 600 and 900 K its coefficient is under 100 μV/K in size, so the carriers' own conduction of heat would leave a poor thermoelectric.", "The remaining notes are on the crystal's structure and ground state.", "The ground state's bands, in r²SCAN, touch or overlap only slightly, and that functional can close a real gap."]}, "run_times": {"this_property": ["r²SCAN+SOC single point with band energies, 4 runs (10 atoms, 7×7×7 k-mesh): from 20 s (bands at 53 k-points) to 54 s (bands at 49 k-points) on 16 vCPUs, summing to 2.3 min.", "BoltzTraP2, band interpolation and Boltzmann transport (10 atoms, 12 bands, 143 irreducible k-points): 8 s on 4 vCPUs (Intel Xeon).", "BoltzTraP2, band interpolation and search for valleys (10 atoms, 12 bands, 143 irreducible k-points): 10 s on 4 vCPUs (Intel Xeon).", "Together these used 38 vCPU-minutes."]}}